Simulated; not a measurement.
{"formula": "NiRhBO5", "space_group": "Cc", "property": "relaxed structure and formation energy", "method": {"name": "r²SCAN", "program": "dft", "known_error": "On oxides and halides in our tests, it missed measured formation enthalpies by 0.07 eV per atom and volumes by 1% on average. Its competing phases and elements may have used any of our builds. Put on one zero, their energies agreed within 0.13 meV per atom in nine of ten, but about one magnetic run in fifty ended in another state."}, "notes": ["A learned potential took the relaxation's first steps, and DFT finished it. No distortion of lower symmetry was looked for, except any that an order of spins or orbitals brings, so the crystal may be unstable against one.", "The hull is built from a list of measured and predicted phases of these elements, in the same method. Most of those were relaxed by a learned potential and then loosely by DFT, which in a few left the potential's cell as it was.", "In our tests the cohesive energies of 22 transition metals missed by 0.4 eV per atom on average, and a compound carries its elements' errors in proportion.", "A label such as O1 counts that element's sites, in the structure's order.", "Our list of phases has no other structure of this formula, so none was compared.", "The calculation leaves out spin–orbit coupling, which is strong on Rh, and can change or remove the moments, and with them the order and any gap.", "r²SCAN can choose the wrong magnetic order, or give one to a crystal that really has none."], "caution": "Some of these results are doubtful; see the notes after them.", "structure": {"cell": {"a": 6.365, "b": 7.76, "c": 6.725, "beta": 113.26}, "sites": [["Ni", "4a", 0, 0.1604, 0], ["Rh", "4a", 0.0652, 0.4884, 0.8054], ["B", "4a", 0.0862, 0.1625, 0.565], ["O", "4a", 0.0026, 0.2454, 0.7114], ["O", "4a", 0.0747, 0.3887, 0.0617], ["O", "4a", 0.1807, 0.2777, 0.4527], ["O", "4a", 0.2318, 0.0134, 0.6748], ["O", "4a", 0.3975, 0.4454, 0.8979]], "relaxed_in": "r²SCAN", "before_relaxation": {"source": "a calculated one from the Alexandria database", "space_group": "C2/c", "cell": {"a": 6.111, "b": 8.01, "c": 6.995, "beta": 114.34}, "sites": [["Ni", "4e", 0, 0.3516, 0.25], ["Rh", "4a", 0, 0, 0], ["B", "4e", 0, 0.6878, 0.25], ["O", "4e", 0, 0.1011, 0.25], ["O", "8f", 0.1356, 0.2089, 0.6632], ["O", "8f", 0.1561, 0.4351, 0.911]]}}, "values": {"formation_energy_eV_per_atom": -1.318, "energy_above_hull_meV_per_atom": 169, "cohesive_energy_eV_per_atom": 5.13, "band_gap_eV": 0.26, "gap_is_direct": true, "least_direct_gap_eV": 0.26, "density_g_per_cm3": 5.49, "volume_Å3_per_atom": 9.54, "magnetic_order": "antiferromagnetic", "kind_of_order_is_decided_in_this_method": true, "net_moment_μB_per_formula_unit": 0.0, "dimensions_of_bonding": 3, "is_polar": true, "nearest_neighbours_Å": {"B–O": 1.44, "Ni–O": 1.82, "Rh–O": 1.87}, "neighbours": {"Ni": "5 O at 1.82 to 2.06 Å", "Rh": "6 O at 1.87 to 2.06 Å [RhO₆ octahedron, uneven bonds, angles 80 to 106°]", "B": "4 O at 1.44 to 1.53 Å", "O1, O3 and O4": "1 B at 1.44 to 1.48 Å, 1 Rh at 1.96 to 2.06 Å and 1 Ni at 1.99 to 2.06 Å", "O2": "1 Ni at 1.84 Å and 2 Rh at 1.87 and 1.92 Å", "O5": "1 B at 1.53 Å, 1 Ni at 1.82 Å and 1 Rh at 1.98 Å"}, "shortest_distances_of_other_pairs_Å": {"Ni–Rh": 2.88, "Rh–Rh": 3.37, "Ni–Ni": 3.86}, "lowest_mixture_of_other_formulas": [{"formula": "RhO2", "space_group": "P4_2/mnm", "share_of_atoms": 0.375, "formation_energy_eV_per_atom": -0.956, "structure_is_from": "the Materials Project"}, {"formula": "B2O3", "space_group": "P3_121", "share_of_atoms": 0.312, "formation_energy_eV_per_atom": -2.544, "structure_is_from": "the Materials Project"}, {"formula": "Ni2O3", "space_group": "R-3c", "share_of_atoms": 0.312, "formation_energy_eV_per_atom": -1.069, "structure_is_by_analogy": true}], "energy_above_that_mixture_meV_per_atom": 169}, "notes_on_the_results": {"notes": ["The crystal's relaxation moved far from the starting structure.", "The crystal's relaxation began in space group C2/c with 16 atoms in the primitive cell, and didn't keep that symmetry.", "Through its 5 O, Ni shares edges with 2 Rh and 1 B, and corners with 2 Rh and 2 B. Through its 6 O, Rh shares edges with 2 Ni, and corners with 2 Ni, 2 Rh (Rh–O–Rh 126°) and 4 B. Through its 4 O, B shares an edge with 1 Ni, and corners with 2 Ni and 4 Rh.", "The formation energy is relative to ferromagnetic fcc Ni, fcc Rh, α-rhombohedral B and O₂ molecules.", "Against the structure on which the magnetic orders were first compared, the lowest one's relaxation shifts atoms by up to 0.43 Å.", "The band gap is direct, at a point near k = (0.58, 0.38, −0.5). Here k is in the reciprocal axes of the conventional cell.", "Without a U, the gap in r²SCAN of a compound with moments on an open d shell can be several times too narrow."]}, "run_times": {"relaxation_and_ground_state": ["The learned potential PET-OMat, first guess at the structure, which DFT may not use (16 atoms): 11 s on 4 vCPUs (AMD EPYC).", "r²SCAN single point, 2 runs (16 atoms): 15 s (180 k-points, light settings) and 25 s (63 k-points, spin-polarised) on 4 vCPUs (Intel Xeon).", "r²SCAN single point, 24 runs (spin-polarised): from 7 s (32 atoms, 90 k-points, light settings) to 2.6 min (32 atoms, 320 k-points) on 16 vCPUs, summing to 14 min.", "r²SCAN relaxation, 7 runs: from 12 s (16 atoms, 288 k-points, 8 steps) to 5.6 min (16 atoms, 128 k-points, spin-polarised, 21 steps) on 16 vCPUs, summing to 12 min.", "r²SCAN single point with band energies, 3 runs (16 atoms, 640 k-points, spin-polarised): from 2.2 min (bands at 72 k-points) to 4.5 min (bands at 388 k-points) on 16 vCPUs (Intel Xeon), summing to 9.7 min.", "Together these used 9.5 vCPU-hours."]}}